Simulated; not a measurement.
{"formula": "BaSrMg2Sn2", "space_group": "P-3m1", "property": "Bader charges", "method": {"name": "r²SCAN, with Bader's analysis of the density", "program": "our DFT code", "known_error": "In our tests on over 100 crystals, our DFT code's and VASP's mean charges of an element differed by 0.01 e in the median, and by about 0.3 e at most, in perchlorates, where our DFT code's match a calculation with all the electrons."}, "notes": ["A Bader charge is not an oxidation state: in a salt it's usually smaller, and in an alloy it also counts how the atoms share the space.", "Our own script averages the atoms' charges, and gives any maximum of the density on a bond between two like atoms of a non-metal or metalloid to those atoms.", "Electrons between the atoms, as in an electride, count as an atom's unless the density has a maximum there.", "The values leave out spin–orbit coupling."], "values": {"mean_charges_e": {"Ba": 1.24, "Sr": 1.3, "Mg": 1.31, "Sn": -2.58}, "mean_basin_volumes_Å3": {"Ba": 31.7, "Sr": 21.1, "Mg": 10.9, "Sn": 59.2}}, "structure": {"cell": {"a": 5.012, "c": 8.874}, "sites": [["Ba", "1a", 0, 0, 0], ["Sr", "1b", 0, 0, 0.5], ["Mg", "2d", "1/3", "2/3", 0.2898], ["Sn", "2d", "1/3", "2/3", 0.7314]], "relaxed_in": "r²SCAN", "starting_structure": "a calculated one from the Alexandria database"}, "ground_state": {"method": "r²SCAN", "program": "our DFT code", "energy_above_hull_meV_per_atom": 57, "magnetic_order": "none"}, "run_times": {"this_property": ["Our DFT code, r²SCAN single point with Bader charges (6 atoms, 576 k-points): 18 s on 4 vCPUs (AMD EPYC)."]}}